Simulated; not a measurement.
{"formula": "TaNb5Ru4", "space_group": "C2/m", "property": "plasma frequency and Fermi velocity", "method": {"name": "r²SCAN", "program": "The DFT code and BoltzTraP2 26.3.1", "known_error": "In our tests on 28 metals, its plasma frequencies missed the measured ones by 13% in the median and were mostly too high, most of all in the magnets Fe and FeSn, at 1.7 and 2.6 times the measured."}, "notes": ["BoltzTraP2 interpolated the bands from 8486 irreducible k-points. The sums over the Fermi surface are at 300 K, without spin–orbit coupling. The plasma frequency is Drude's, unscreened. All electrons are taken to have one mean free path λ, which isn't calculated. Correlations that make electrons heavier are left out."], "values": {"plasma_frequency_eV": 4.0, "rms_fermi_velocity_1e5_m_per_s": 3.7, "resistivity_times_mean_free_path_1e-16_ohm_m2": 13.1, "lowest_plasma_frequency_eV": 3.58, "highest_plasma_frequency_eV": 4.5, "resistivity_times_mean_free_path_along_best_axis_1e-16_ohm_m2": 10.4, "resistivity_times_mean_free_path_along_worst_axis_1e-16_ohm_m2": 16.1}, "structure": {"cell": {"a": 13.473, "b": 4.481, "c": 5.536, "beta": 105.87}, "sites": [["Ta", "2a", 0, 0, 0], ["Nb", "2c", 0, 0, 0.5], ["Nb", "4i", 0.1985, 0, 0.798], ["Nb", "4i", 0.4007, 0, 0.5997], ["Ru", "4i", 0.202, 0, 0.2975], ["Ru", "4i", 0.3985, 0, 0.0903]], "relaxed_in": "r²SCAN", "starting_structure": "a calculated one from the Alexandria database"}, "ground_state": {"method": "r²SCAN", "program": "dft", "energy_above_hull_meV_per_atom": 24, "magnetic_order": "none"}, "notes_on_the_results": {"notes": ["The plasma frequency is 4.50 eV at 2° from c, 3.85 along b and 3.58 at 2° from the normal to the bc plane, with a root mean square of 4.00. On their own k-mesh, these sums have 0.72 states per eV and atom at the Fermi level.", "The resistivity times λ is 10.4 × 10⁻¹⁶ Ω m² at 2° from c, 14.0 along b and 16.1 at 2° from the normal to the bc plane, with a harmonic mean of 13.1."]}, "run_times": {"this_property": ["r²SCAN single point with band energies, 18 runs (10 atoms, 315 k-points): from 13 s (bands at 403 k-points) to 31 s (bands at 1,078 k-points) on 16 vCPUs (AMD EPYC), summing to 6.7 min.", "BoltzTraP2, band interpolation and Boltzmann transport, 4 runs (10 atoms, 10 bands): from 7 s (164 irreducible k-points) to 55 s (2,731 irreducible k-points) on 4 vCPUs (AMD EPYC), summing to 79 s.", "BoltzTraP2, band interpolation and Boltzmann transport (10 atoms, 10 bands, 8,486 irreducible k-points): 2.4 min on 32 vCPUs (AMD EPYC).", "Together these used 3.1 vCPU-hours."]}}